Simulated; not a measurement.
{"formula": "GaAs", "space_group": "F-43m", "property": "relaxed structure and ground state", "method": {"name": "vdW-DF-cx", "program": "VASP 6.6.1", "in_general": "The crystal is relaxed with density functional theory in VASP, a plane-wave PAW code, using vdW-DF-cx, a nonlocal van der Waals functional, with spin. DFT starts from a learned potential's guess (PET-MAD or PET-OMat) where that lies near the starting structure, and from the starting structure too where the guess goes far. A few collinear magnetic orders are tried wherever a moment survives, and the relaxation keeps the starting symmetry unless such an order lowers it. All this is at 0 K, for perfectly ordered crystals, without zero-point energy, spin–orbit coupling or a Hubbard U. VASP gives the energies, forces and stresses, and our own optimiser moves the atoms and the cell, with the stress corrected for the finite cutoff."}, "values": {"volume_Å3_per_atom": 22.83, "density_g_per_cm3": 5.26, "formation_energy_eV_per_atom": -0.315, "band_gap_eV": 0.38, "least_direct_gap_eV": 0.38, "magnetic_order": "none"}, "structure": {"cell": {"a": 5.673}, "sites": [["Ga", "4a", 0, 0, 0], ["As", "4c", 0.25, 0.25, 0.25]], "relaxed_in": "vdW-DF-cx", "starting_structure": "a measured one from the Crystallography Open Database", "before_relaxation": {"space_group": "F-43m", "cell": {"a": 5.654}, "sites": [["Ga", "4a", 0, 0, 0], ["As", "4c", 0.25, 0.25, 0.25]]}}, "measured": ["Measured at an unlisted temperature: a = 5.654 Å (Wyckoff, Crystal Structures, volume 1, 1963; COD 9008845). The relaxed volume is 1.0% larger."], "notes_on_the_results": {"notes": ["Relaxed GaAs: space group F-43m, 2 atoms in the primitive cell, 22.83 Å³ per atom, 5.26 g/cm³", "Neighbours: Ga has 4 As at 2.46 Å [GaAs₄ tetrahedron]. As has 4 Ga at 2.46 Å.", "Formation energy: −0.315 eV per atom, from α-Ga (space group Cmce) and grey As (space group R-3m).", "Magnetism: no moments survive from a start with parallel spins.", "Band gap (vdW-DF-cx): 0.38 eV, direct, at Γ."]}, "run_times": {"this_calculation": ["VASP, vdW-DF-cx single point, 2 runs (2 atoms): 14 s (5×5×5 k-mesh, spin-polarised, light settings) and 17 s (432 k-points) on 16 vCPUs (AMD EPYC).", "The learned potential PET-OMat, finite-difference Hessian to precondition DFT's relaxation (2 atoms): 11 s on 4 vCPUs (AMD EPYC).", "VASP, vdW-DF-cx relaxation (2 atoms, 6×6×6 k-mesh, 3 steps): 24 s on 16 vCPUs (AMD EPYC).", "VASP, vdW-DF-cx single point with band energies (2 atoms, 432 k-points, bands at 100 k-points): 22 s on 16 vCPUs (AMD EPYC).", "Together these used 21 vCPU-minutes."]}}